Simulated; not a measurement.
{"formula": "FeSi", "space_group": "P2_13", "property": "a calculation that gave no result", "of": "a U for most anions' p and metals' d shells, and the gap", "method": {"name": "ACBN0, starting from the crystal as relaxed in HSE06", "program": "Octopus 16.4", "in_general": "ACBN0 gives most anions' p shells and most metals' filled or filling d shells a U, from their Hartree–Fock energy, self-consistently in PBEsol without spin–orbit coupling. Its orbitals aren't orthogonalised, which can change gaps by 1 eV. A magnet starts from its ground state's order, and its orbitals' states aren't searched. On 67 crystals, four magnetic, our tests missed measured gaps by 0.5 eV on average, and by up to 2.4. Our own scripts read the gaps from them."}, "notes": ["Its times may leave out other runs that it had begun."], "structure": {"cell": {"a": 4.502}, "sites": [["Fe", "4a", 0.1115, 0.1115, 0.1115], ["Si", "4a", 0.4037, 0.4037, 0.4037]], "relaxed_in": "HSE06", "starting_structure": "a calculated one from the Materials Project"}, "notes_on_the_results": {"notes": ["With ACBN0's U's the electrons did not reach self-consistency."]}, "run_times": {"this_calculation": ["Octopus, PBEsol ACBN0 self-consistent DFT+U ground state, with its SCF unconverged (16 atoms, 32 k-points, 26×28×54 real-space grid, spin-polarised): 65 min on 32 vCPUs (Intel Xeon)."]}}